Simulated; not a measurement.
{"formula": "Sr3IrN3", "space_group": "P6_3/m", "property": "Bader charges", "method": {"name": "r²SCAN, with Bader's analysis of the density", "program": "our DFT code", "known_error": "In our tests on over 100 crystals, our DFT code's and VASP's mean charges of an element differed by 0.01 e in the median, and by about 0.3 e at most, in perchlorates, where our DFT code's match a calculation with all the electrons."}, "notes": ["A Bader charge is not an oxidation state: in a salt it's usually smaller, and in an alloy it also counts how the atoms share the space.", "Our own script averages the atoms' charges, and gives any maximum of the density on a bond between two like atoms of a non-metal or metalloid to those atoms.", "Electrons between the atoms, as in an electride, count as an atom's unless the density has a maximum there.", "The values leave out spin–orbit coupling.", "The remaining notes are on the crystal's structure and ground state.", "r²SCAN can give a metal moments that are too large, or that the real one lacks, and can choose the wrong order."], "values": {"mean_charges_e": {"Sr": 1.4, "Ir": 0.37, "N": -1.51}, "mean_basin_volumes_Å3": {"Sr": 19.5, "Ir": 22.6, "N": 17.7}, "electrons_outside_the_atoms_per_formula_unit": 0.05}, "structure": {"cell": {"a": 7.696, "c": 5.294}, "sites": [["Sr", "6h", 0.3623, 0.0973, 0.25], ["Ir", "2c", "1/3", "2/3", 0.25], ["N", "6h", 0.1059, 0.6992, 0.25]], "relaxed_in": "r²SCAN", "starting_structure": "a calculated one from the Materials Project"}, "ground_state": {"method": "r²SCAN", "program": "our DFT code", "energy_above_hull_meV_per_atom": 40, "magnetic_order": "ferromagnetic"}, "notes_on_the_results": {"notes": ["The density has maxima away from the nuclei, whose 0.05 electrons per formula unit belong to no atom."]}, "run_times": {"this_property": ["Our DFT code, r²SCAN single point with Bader charges (14 atoms, 320 k-points, spin-polarised): 65 s on 16 vCPUs (AMD EPYC)."]}}